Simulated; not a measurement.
{"formula": "Nd2Ti2O5S2", "space_group": "I4/mmm", "property": "point defect", "of": {"defect": "O on S's site"}, "method": {"name": "DD-RSH-CAM supercell at one k-point, with the atoms held where r²SCAN left them after a search in PBEsol, and corrected for its size", "program": "VASP 6.6.1, with our DFT code for the band gap and the permittivities, and pydefect 0.10.1 for the correction"}, "notes": ["Charges from +2 to −2 were calculated, in a supercell of 99 atoms whose images lie 11.5 Å apart. There, at one mean-value k-point, away from Γ, VASP relaxed 16 defect structures with PBEsol, and then, with r²SCAN, the best at each charge that the defect held. A relaxation stops, often at its first step in the second functional, once it is predicted to gain under 4 meV more in the first or 8 meV in the second, and that gain is counted. One that runs out of steps may have up to 50 meV left. The size correction (after Kumagai and Oba) uses a static permittivity of 24 to 117 by axis.", "An electron that might trap itself beside it wasn't sought.", "The remaining notes are on the crystal's structure and ground state.", "Nd is calculated as trivalent, with its 4f electrons held in the core, so their moment and levels are left out. Its PAW file is pslibrary's, regenerated with an added f projector that was set by agreement with VASP.", "The gap in r²SCAN is typically 20 to 30% too narrow, by our tests."], "caution": "Some of these results are doubtful; see the notes after them.", "structure": {"cell": {"a": 3.847, "c": 23.306}, "sites": [["Nd", "4e", 0, 0, 0.3349], ["Ti", "4e", 0, 0, 0.0769], ["O", "2a", 0, 0, 0], ["O", "8g", 0, 0.5, 0.0958], ["S", "4e", 0, 0, 0.2032]], "relaxed_in": "r²SCAN", "starting_structure": "a measured one from the Crystallography Open Database"}, "values": {"stable_charges": null, "transition_levels": null}, "ground_state": {"method": "r²SCAN", "program": "our DFT code", "energy_above_hull_meV_per_atom": 0, "magnetic_order_without_4f_moments": "none"}, "notes_on_the_results": {"notes": ["VASP then ran DD-RSH-CAM on two of the defect's structures and on the perfect cell, with the atoms held. Those are the states that were stable in r²SCAN or might become so, and the hybrid hasn't tested any other charge. The valence-band top is the perfect cell's highest level, moved by r²SCAN's step from its k-point to the true top, and the gap of 2.8 eV is DD-RSH-CAM's by our DFT code. The 4f electrons of Nd are held in the core, so any band edge, level or trapping that they would bring is left out. DD-RSH-CAM's share of exact exchange falls from 100% at short range to 16% at long range, which is the inverse of the crystal's electronic permittivity, and is half way between at 0.4 Å. Where a band edge is made of d levels whose shell isn't full, DD-RSH-CAM's gap can be far too wide: by 1 to 3 eV in the monoxides from MnO to NiO (Liu et al., 2020, J. Phys.: Condens. Matter 32, 015502). In our tests it is 0.7 eV too wide in TiO₂, whose shell is empty, and in LiCoO₂, whose cobalt has no moment, it is 6.5 eV where HSE06 gives 4.2.", "Its levels in DD-RSH-CAM aren't settled, since at a charge of +1 a carrier has a wide orbital, which in so small a cell gains up to 0.2 eV too much by exchange with itself.", "Counting from the valence-band top, the study from r²SCAN's energies, in HSE06's gap of 2.0 eV, has (+1/0) at 0.01 eV. That puts (+1/0) 2.01 eV below HSE06's conduction-band bottom. That study's energy at a charge of +1 isn't plain r²SCAN's, whose self-interaction tends to spread a carrier. The trapped hole's energy is taken from its orbital, as calculated in the same structure without that carrier.", "These further numbers aren't settled. By DD-RSH-CAM's own states, at +1 and 0, (+1/0) lies 0.26 eV above the valence-band top. The energy of so spread a hole depends on the cell. At its one k-point, the perfect crystal's highest filled level lies 0.12 eV below the valence-band top, and the hole gains up to 0.25 eV by exchange with itself."], "on_the_method": {"known_error": "This sort of defect wasn't checked systematically, but donors' levels deeper than 0.1 eV were 0.4 eV from measured ones on average, and anion vacancies' 0.2 eV."}}, "run_times": {"this_property": ["Our DFT code, r²SCAN DFPT permittivity and Born charges with their ground state (11 atoms, 128 k-points, 512-point k-mesh for the field's response in a reduced basis, 1,536-point k-mesh for the sum of the electric susceptibility): 3.6 min on 16 vCPUs (AMD EPYC).", "Our DFT code, RPA@r²SCAN dielectric matrix at one q-point with its ground state (11 atoms, 9 k-points, 719 empty bands, 150 eV screening cutoff): 14 s on 16 vCPUs (Intel Xeon).", "Our DFT code, DD-RSH-CAM single point (11 atoms, 147 k-points): 72 s on 16 vCPUs (Intel Xeon).", "Our DFT code, DD-RSH-CAM's screened stand-in single point with band energies (11 atoms, 147 k-points, bands at 2 k-points): 1.7 min on 16 vCPUs (Intel Xeon).", "Our DFT code, r²SCAN single point (11 atoms, 49 k-points): 8 s on 4 vCPUs (Intel Xeon).", "Our DFT code, HSE06 single point with band energies (11 atoms, 147 k-points, bands at 2 k-points): 2.1 min on 16 vCPUs (Intel Xeon).", "Our DFT code, r²SCAN single point with band energies (11 atoms, 144 k-points, bands at 4 k-points): 9 s on 4 vCPUs (Intel Xeon).", "Our DFT code, r²SCAN DFPT Γ-point phonons, permittivity and Born charges with their ground state (11 atoms, 128 k-points, 512-point k-mesh for the field's response in a reduced basis, 1,536-point k-mesh for the sum of the electric susceptibility): 11 min on 16 vCPUs (AMD EPYC).", "pydefect, finite-size charge corrections, 21 runs: 3 to 14 s each on 4 vCPUs, summing to 91 s.", "Its runs, timed or not, include those on the perfect crystal, and the semilocal search for the defect's structures."]}}